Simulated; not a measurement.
{"formula": "BaSn2S5", "space_group": "Pccn", "property": "relaxed structure and ground state", "method": {"name": "r²SCANh", "program": "dft", "in_general": "The crystal is relaxed with density functional theory in a plane-wave PAW code, using r²SCANh, a hybrid of r²SCAN with a tenth of exact exchange, with spin. DFT starts from a learned potential's guess (PET-MAD or PET-OMat) where that lies near the starting structure, and from the starting structure too where the guess goes far. A few collinear magnetic orders are tried wherever a moment survives, and the relaxation keeps the starting symmetry unless such an order lowers it. All this is at 0 K, for perfectly ordered crystals, without zero-point energy, spin–orbit coupling, a Hubbard U or long-range dispersion forces. Here r²SCAN relaxes each crystal first and searches its magnetic orders. r²SCANh then relaxes it again on a coarser k-mesh, and its energy is corrected to the usual mesh by the change that r²SCAN shows between the two. That leaves an error of about 2 meV per atom in an insulator, and up to 20 in a metal. Where both functionals give a crystal no moments and a gap of over 0.15 eV, and r²SCAN shows that the coarser mesh displaces its structure, that is corrected in the same way."}, "structure": {"cell": {"a": 6.688, "b": 10.719, "c": 11.576}, "sites": [["Ba", "4c", 0.25, 0.25, 0.1995], ["Sn", "8e", 0.2465, 0.5593, 0.4737], ["S", "4d", 0.25, 0.75, 0.3502], ["S", "8e", 0.0495, 0.5272, 0.6472], ["S", "8e", 0.0707, 0.1332, 0.4351]], "relaxed_in": "r²SCANh", "starting_structure": "a measured one from the Crystallography Open Database", "before_relaxation": {"space_group": "Pccn", "cell": {"a": 6.674, "b": 10.607, "c": 11.394}, "sites": [["Ba", "4c", 0.25, 0.25, 0.198], ["Sn", "8e", 0.2465, 0.5596, 0.4728], ["S", "4d", 0.25, 0.75, 0.3455], ["S", "8e", 0.0501, 0.5292, 0.6492], ["S", "8e", 0.0702, 0.1349, 0.4349]]}}, "values": {"volume_Å3_per_atom": 25.93, "density_g_per_cm3": 4.28, "formation_energy_eV_per_atom": -1.033, "band_gap_eV": 2.64, "least_direct_gap_eV": 2.7, "magnetic_order": "none"}, "measured": ["Measured at an unlisted temperature: a = 6.674 Å, b = 10.607 Å and c = 11.394 Å (Luo et al., Inorganic Chemistry, 2012; COD 4331672). The relaxed volume is 2.9% larger. In the measured cell, the relaxed fractional coordinates put every atom within 0.06 Å of its measured place."], "notes_on_the_results": {"notes": ["Relaxed BaSn₂S₅: space group Pccn, 32 atoms in the primitive cell, 25.93 Å³ per atom, 4.28 g/cm³", "Neighbours: Ba has 10 S at 3.23 to 3.59 Å. Sn has 5 S at 2.43 to 2.60 Å [SnS₅ trigonal bipyramid]. S1 has 2 Sn at 2.49 Å (110° apart) and 2 Ba at 3.39 Å. S2 has 2 Sn at 2.43 and 2.60 Å (91° apart) and 2 Ba at 3.32 and 3.59 Å. S3 has 2 Sn at 2.44 and 2.54 Å (95° apart) and 2 Ba at 3.23 and 3.52 Å. The shortest Sn–Sn distance is 3.59 Å.", "Formation energy: −1.033 eV per atom, from bcc Ba (space group Im-3m), grey Sn (space group Fd-3m) and orthorhombic S₈ (space group Fddd).", "Magnetism: no moments.", "r²SCAN had relaxed the crystal to 26.03 Å³ per atom.", "Band gap (r²SCANh): 2.64 eV, indirect, from a point near k = (0, 0, 0.39) to Γ. At their nearest, the two edges' k-points lie 0.21 Å⁻¹ apart. The least direct gap is 2.70 eV, at Γ. On this structure r²SCAN's gap is 2.07 eV, and its least direct gap is 2.14 eV. Here k is in the reciprocal axes of the conventional cell."]}, "run_times": {"this_calculation": ["The learned potential PET-MAD, first guess at the structure, which DFT may not use (32 atoms): 12 s on 4 vCPUs (AMD EPYC).", "r²SCAN single point, 2 runs (32 atoms, 12 k-points): 25 s and 64 s (spin-polarised) on 4 vCPUs.", "r²SCAN single point, 2 runs (32 atoms, 54 k-points): 9 s each on 16 vCPUs (AMD EPYC).", "r²SCAN relaxation (32 atoms, 12 k-points, 5 steps): 10 s on 16 vCPUs (AMD EPYC).", "r²SCANh relaxation (32 atoms, 12 k-points, 6 steps): 81 s on 32 vCPUs (Intel Xeon).", "r²SCAN single point with band energies, 3 runs (32 atoms, 12 k-points): from 7 s (bands at 7 k-points) to 18 s (bands at 48 k-points) on 16 vCPUs (AMD EPYC), summing to 38 s.", "r²SCANh single point with band energies (32 atoms, 12 k-points, bands at 3 k-points): 58 s on 32 vCPUs (AMD EPYC).", "Together these used 98 vCPU-minutes."]}}